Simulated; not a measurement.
{"formula": "La2RhAu", "space_group": "R-3m", "property": "electric field gradients and quadrupole couplings", "method": {"name": "r²SCAN", "program": "dft", "known_error": "These runs use's own PAW data, which differ from the ground state's."}, "notes": ["The gradients are for atoms at rest. Vzz is the tensor's principal value of largest size. A coupling is the size of eQVzz/h, for the isotope's tabulated quadrupole moment Q (Stone, IAEA, INDC(NDS)-0833, 2021).", "Spin–orbit coupling is left out, which can move the gradients at and beside Au. In our tests it moved some heavy elements' by next to nothing, and Bi's in Bi₂Se₃ by over half."], "caution": "Some of these results are doubtful; see the notes after them.", "values": {"sites": {"La": {"Vzz_1e21_V_per_m2": -1.29, "asymmetry": 0.0, "isotope": "139La", "quadrupole_coupling_size_MHz": 6.43, "highest_NQR_line_MHz": 1.38}, "Rh": {"Vzz_1e21_V_per_m2": -1.99, "asymmetry": 0.0}, "Au": {"Vzz_1e21_V_per_m2": 0.89, "asymmetry": 0.0, "Vzz_axis": "along c", "isotope": "197Au", "quadrupole_coupling_size_MHz": 11.7, "highest_NQR_line_MHz": 5.86}}}, "structure": {"cell": {"a": 4.204, "c": 21.697}, "sites": [["La", "6c", 0, 0, 0.2599], ["Rh", "3a", 0, 0, 0], ["Au", "3b", 0, 0, 0.5]], "relaxed_in": "r²SCAN", "starting_structure": "a calculated one from the Alexandria database"}, "ground_state": {"method": "r²SCAN", "program": "dft", "energy_above_hull_meV_per_atom": 40, "magnetic_order": "none"}, "notes_on_the_results": {"notes": ["At Au, a coarser mesh of k-points changes the gradient by 8%.", "By Löwdin's projections in the DFT code, Au's d orbitals hold 9.64 electrons, and dxy + dx²−y² − (dxz + dyz)/2 − dz² is +0.03, with z along the axis of Vzz. These counts move charge from anions to cations, so they compare only between sites with like neighbours, and to about 0.03 electron. A positive imbalance makes Vzz more positive, but uneven p orbitals, which aren't counted, often outweigh it.", "The gradient at Au is less sure than the known error says. Those of linear gold(I) were 11 to 38% too small, and those of square-planar gold(III) up to 1.9 mm/s off, most of all where the measured one is near zero.", "At La and Rh, a coarser mesh of k-points may change the gradient by up to a quarter, or by 0.04 × 10²¹ V/m² where it is small.", "The remaining notes are on the crystal's structure and ground state.", "Another structure of this formula, one from Alexandria in space group P2_1/m, lies 36 meV per atom below the crystal."]}, "run_times": {"this_property": ["r²SCAN single point with electric field gradients (4 atoms, 10,584 k-points): 90 s on 4 vCPUs (Intel Xeon).", "r²SCAN single point with electric field gradients on a coarser k-mesh as a check (4 atoms, 4,000 k-points): 42 s on 4 vCPUs (Intel Xeon).", "r²SCAN single point (4 atoms, 2,048 k-points): 55 s on 4 vCPUs (Intel Xeon).", "Together these used 12 vCPU-minutes."]}}